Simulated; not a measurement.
{"reaction": "[TiO(H₂O)₅]²⁺ + C₂H₄O₂ ⇌ [TiO(C₂H₄O₂)(H₂O)₄]²⁺ + H₂O", "what": "Exchange of hydroxide, oxide or water for C₂H₄O₂, to give Ti(IV) with 1 × acetate, at a net charge of +2", "ligand": {"name": "acetate", "as_a_neutral_molecule": "C₂H₄O₂", "SMILES_without_its_movable_protons,_and_with_its_donors_numbered": "[O-:1]C(C)=[O:2]"}, "about": "An equilibrium in water at 25 °C and infinite dilution, of the sort that decides what wet etches, cleans and polishes dissolve and keep in solution. A complex here has one central atom, and is given in its lowest form found, with whatever number of bound waters that has. Ions and ligands are crossed to fill series, so many of these species would really precipitate, polymerise or react further, or form too slowly to be seen, and none of that is considered.", "series": ["Exchange of hydroxide, oxide or water for C₂H₄O₂, to give M(IV) with 1 × acetate, at a net charge of +2", "Exchange of hydroxide, oxide or water for L, with a charge of 0, to give Ti(IV) with 1 × L, at a net charge of +2", "Exchange of hydroxide, oxide or water for C₂H₄O₂, to give Ti(IV) with n × acetate, at a net charge of +2", "Exchange of hydroxide, oxide or water for C₂H₄O₂, to give Ti(IV) with 1 × acetate, at a net charge of q"], "method": {"solvent": "There are two models of the water, both inside a continuum. The fuller one gives each solute 12 explicit outer waters, beyond any that are bound to its centre. The other has no outer waters. The continuum has no hydrogen bonds, and hydrates small or highly charged ions too weakly, so without outer waters a reaction that neutralises charge is often too favourable by many powers of ten.", "structures": "The learned potential OrbMol-v2, with a cheap continuum and corrections from DFT, searched the number of bound waters, the donors, the protons' places, the shape and the conformation. The lowest forms were then relaxed in B3LYP-D4 by PySCF, in C-PCM water with SMD's radii, with def2-SVP on H to F, def2-TZVP on heavier atoms (less the main groups' f functions), and diffuse functions on N, chalcogens and halogens. They were ranked by their free energy in ωB97M-V, the main method, less 8 kJ/mol for each bound water, which is our estimate of its gain from outer waters. The lowest was given outer waters, as were any close second and any likely form with one or two more bound waters, which may last only among outer ones. The lowest of those was then taken, by that method and the potential's vibrations, or by DFT's own where those were in doubt. It's used in every method. The model with no outer waters uses the form from which that cluster was begun, which needn't be its own lowest. Except under its clusters, a species is described below as it is with no outer waters.", "outer_waters": "The learned potential searched about 250 arrangements of the outer waters on that form, and B3LYP-D4 relaxed the whole of the likeliest cluster in which the solute keeps its protons and ligands. Its vibrations are from one-sided differences of DFT's forces, less the potential's estimate of their anharmonic error. A solute X has the chemical potential of X(H₂O)₁₂, less that of (H₂O)₁₂ at a twelfth of the liquid's concentration. One minimum so stands for the liquid's many arrangements. Bound waters may come off as it relaxes, which leaves more than 12 outer ones, and those further ones are subtracted at water's own chemical potential. The solute's conformation isn't searched again among the waters, so it may keep an inner hydrogen bond that they would really open. A free ligand, or an ion with only water's ligands, usually has the mean of two or three independent searches. Any CCSD(T) value with outer waters is ωB97M-V's, plus what CCSD(T) changes in the reaction without them, in which each proton is for this counted as H₃O⁺ less H₂O. There is none if a species has another form among the waters.", "free_energies": "All methods share the terms for nuclear motion: a rigid rotor with B3LYP-D4's unscaled harmonic vibrations, from differences of its forces, with Grimme's free-rotor entropy for modes under about 100 cm⁻¹. Small imaginary wavenumbers, which waters' nearly free turns often give, count as real. The terms include the spin's multiplicity and the symmetry number, which for a complex and its clusters is that of its donors on the nearest ideal polyhedron, halved if it's chiral and its ligand isn't. A linear complex has the whole molecule's, if that is larger. Other forms, conformers and orbital degeneracy aren't counted. Solutes are at 1 mol/L, and water is the pure liquid.", "stand_ins": "So it searched again, with a closed-shell element standing in for the centre, for the outer waters of [TiO(H₂O)₅]²⁺, and for the outer waters of [TiO(C₂H₄O₂)(H₂O)₄]²⁺. DFT relaxed both results with the real element, and the second was taken if it was clearly lower or a new form.", "energies": "Final energies are single points by PySCF, in the def2-TZVPD basis with density fitting, in SMD's continuum of water at 25 °C, with SMD18's radii for Br and I and at least 2 Å for each metal. Elements past Kr have def2's scalar-relativistic core potentials, and there is no other relativity, no spin–orbit coupling and no counterpoise correction. The second continuum is C-PCM, with 1.2 times the van der Waals radii (1.32 Å for H, and at least 2.4 Å for metals) and no surface tensions. The values in a vacuum are on the same structures. There most ions with two or more negative charges don't bind their last electrons, which only the basis holds in. CCSD(T) is a composite estimate of its basis limit in a vacuum, with ωB97M-V's solvation energy added: Hartree–Fock in quadruple zeta, MP2's correlation extrapolated from triple and quadruple zeta (both by PySCF), and Psi4's DLPNO-CCSD(T) less its local MP2 in triple zeta, with its normal cut-offs, but for a tight one on pairs and looser ones on triples. The bases are jun-cc-pV(n+d)Z for H, B to F and Al to Cl, cc-pwCVnZ for the d block, and aug-cc-pwCVnZ less its highest diffuse shell for the heavier p block, with core potentials from Cu on. The d block's outer cores and the heavier p block's d shells are correlated, and other cores are frozen. On 14 small reactions of ours, the local approximation was 0.014 eV (0.6% of their mean size) from canonical CCSD(T) on average, and at most 0.04 eV (3%), and bound every complex a little too weakly. The local approximation can err more for a metal's oxo ions than for other species. On seven such reactions it was within 0.04 eV of canonical CCSD(T) for four, and off by 1.0, 2.2 and 2.3 powers of ten for the rest, the last being for HMnO₄'s pKa with no outer waters, which it puts at −2.0 against the canonical −4.3 (about 50% off).", "water": "With outer waters, a water molecule's chemical potential is the step from (H₂O)₁₂ to (H₂O)₁₃, by the means of about 16 searches of each. Without them, it's that of one molecule in the continuum, at 55.34 mol/L.", "properties": "Charges, spins and Wiberg's bond orders are of ωB97M-V's orbitals in SMD, in intrinsic atomic orbitals that are built on the free atoms' Hartree–Fock orbitals. The frontier levels are that calculation's too, where the lowest empty one is often a diffuse state, and the dipole is about the centre of mass.", "tests": "Of 464 species that were searched again with twice the starts, 13 came out over 14 kJ/mol lower with outer waters, which is 2.5 powers of ten in a constant, and 13 as much higher. The largest fall was 25 kJ/mol. Of 925 searches of outer waters on ions that had several, 1 ended over 25 kJ/mol above their middle one, or the lower of two. Such a stray is left out, but wouldn't be noticed in a complex with a ligand, which nearly always has only one. In 189 reactions with no outer waters, ωB97M-V/def2-QZVPPD was 2.9 kJ/mol from the main method on average (4.2% of their free energies' mean size). In 189 reactions with no outer waters, ωB97M-V by Psi4 was 0.9 kJ/mol from the main method on average (1.3% of their free energies' mean size).", "runs": "The runs below include those on rival forms, whose warnings needn't apply to the forms that are used."}, "results": [{"model": "with 12 outer waters", "equation": "[TiO(H₂O)₅]²⁺ + C₂H₄O₂ ⇌ [TiO(C₂H₄O₂)(H₂O)₄]²⁺ + H₂O", "known_error": "We found too few measured constants of this sort to check it. As a rough guide, this is the check of our binding constants. Against 553 binding constants that were measured, or follow from measured constants, ωB97M-V's values with 12 outer waters were 2.5 powers of ten off on average (50% of their mean size), with a mean error of +1.8.", "scatter": "Independent searches of one solute's outer waters scatter by about 6 kJ/mol, which here is a standard deviation of about 1.4 in the value.", "log₁₀ K of exchange": {"ωB97M-V": -0.6, "PBE0-D3(BJ)": -0.8, "r²SCAN-D4": 0.1, "CCSD(T)": -1.3}, "agreement": "The 4 methods differ in sign, and span 1.4. They share the structures and the model of the water, whose errors aren't in that spread."}, {"model": "with no outer waters", "equation": "[TiO(H₂O)₅]²⁺ + C₂H₄O₂ ⇌ [TiO(C₂H₄O₂)(H₂O)₄]²⁺ + H₂O", "known_error": "We found too few measured constants of this sort to check it. As a rough guide, this is the check of our binding constants. Against 553 binding constants that were measured, or follow from measured constants, ωB97M-V's values with no outer waters were 9.3 powers of ten off on average (185% of their mean size), with a mean error of +9.3.", "log₁₀ K of exchange": {"ωB97M-V": -2.8, "PBE0-D3(BJ)": -2.7, "r²SCAN-D4": -2.7, "LC-ωPBE-D3(BJ)": -2.8, "CCSD(T)": -3.5}, "agreement": "The 5 methods agree in sign, and span 0.8, or 29% of ωB97M-V's value. They share the structures and the model of the water, whose errors aren't in that spread.", "in_another_continuum": {"ωB97M-V in C-PCM": -2.5}}], "free_energy's_parts_kJ_per_mol": {"ωB97M-V energy in a vacuum": -91.6, "ωB97M-V SMD solvation": 90.9, "B3LYP-D4 nuclear motion, with spin and symmetry": 16.5, "total with no outer waters": 15.9, "ωB97M-V change to the model with outer waters": -12.2, "total with 12 outer waters": 3.7}, "species": [{"species": "[TiO(H₂O)₅]²⁺", "spin": "singlet", "coordination_number": 6, "shape": "octahedral", "opposite_each_other": ["H₂O and H₂O", "H₂O and H₂O", "H₂O and O"], "bonds_to_the_centre": [{"donor": "O", "B3LYP-D4_lengths_Å": [1.616], "ωB97M-V_bond_orders": [2.12]}, {"donor": "H₂O", "B3LYP-D4_lengths_Å": [2.069, 2.074, 2.078, 2.078, 2.309], "ωB97M-V_bond_orders": [0.4, 0.4, 0.39, 0.39, 0.18]}], "ωB97M-V_charges_e": {"Ti": 1.46, "H₂O, on average": 0.22, "O": -0.54}, "most_positive_proton": {"on": "O", "ωB97M-V_charge_e": 0.457, "B3LYP-D4_bond_length_Å": 0.972}, "ωB97M-V_levels_eV": {"highest filled": -12.238, "lowest empty": -0.121}, "ωB97M-V_dipole_D": 10.23, "ωB97M-V_SMD_solvation_energy_kJ_per_mol": -983.9, "CCSD_T1_diagnostic": 0.0226, "B3LYP-D4_zero_point_energy_kJ_per_mol": 331.2, "symmetry_number": 4, "searched": {"relaxations by the learned potential": 264, "constitutions ranked by DFT": 16, "forms that DFT began to relax": 6}, "other_forms": [{"form": "[Ti(OH)₂(H₂O)₄]²⁺", "spin": "singlet", "shape": "octahedral", "donors": {"H₂O": 4, "OH": 2}, "free_energy_above_it_with_no_outer_waters_kJ_per_mol": {"ωB97M-V": 10.5, "PBE0-D3(BJ)": 5.5, "r²SCAN-D4": -2.2, "LC-ωPBE-D3(BJ)": 15.5}}, {"form": "[TiO(H₂O)₆]²⁺", "spin": "singlet", "shape": "pentagonal bipyramidal", "donors": {"O": 1, "H₂O": 6}, "free_energy_above_it_with_no_outer_waters_kJ_per_mol": {"ωB97M-V": 32.3, "PBE0-D3(BJ)": 35.7, "r²SCAN-D4": 27.1, "LC-ωPBE-D3(BJ)": 39.4}}], "forms_compared_with_outer_waters": {"about": "Each is from its own search, and as DFT left it. Their free energies are by ωB97M-V and the learned potential's vibrations, and are unsure by about 10 kJ/mol. ", "forms": [{"form": "[TiO(H₂O)₅]²⁺", "spin": "singlet", "shape": "octahedral", "donors": {"H₂O": 5, "O": 1}, "free_energy_kJ_per_mol": 0}, {"form": "[Ti(OH)₂(H₂O)₄]²⁺", "spin": "singlet", "shape": "octahedral", "donors": {"H₂O": 4, "OH": 2}, "free_energy_kJ_per_mol": 2}, {"form": "[TiO(H₂O)₆]²⁺", "spin": "singlet", "shape": "pentagonal bipyramidal", "donors": {"H₂O": 6, "O": 1}, "free_energy_kJ_per_mol": 41}]}, "its_clusters_with_outer_waters": [{"hydrogen_bonds_given_to_the_outer_waters": 9, "hydrogen_bonds_taken_from_them": 2, "ωB97M-V_charge_on_them_e": 0.73, "B3LYP-D4_bonds_to_the_centre_Å": {"O": [1.625], "H₂O": [2.032, 2.038, 2.077, 2.08, 2.508]}, "ωB97M-V_chemical_potential_less_that_with_no_outer_waters_kJ_per_mol": -43.9}, {"hydrogen_bonds_given_to_the_outer_waters": 10, "hydrogen_bonds_taken_from_them": 2, "ωB97M-V_charge_on_them_e": 0.79, "B3LYP-D4_bonds_to_the_centre_Å": {"O": [1.629], "H₂O": [2.034, 2.04, 2.065, 2.065, 2.54]}, "ωB97M-V_chemical_potential_less_that_with_no_outer_waters_kJ_per_mol": -38.7}]}, {"species": "C₂H₄O₂", "spin": "singlet", "the_ligands'_movable_protons_are_on": {"carboxyl O": 1}, "most_positive_proton": {"on": "O", "ωB97M-V_charge_e": 0.427, "B3LYP-D4_bond_length_Å": 0.976}, "ωB97M-V_most_negative_donor's_charge_e": -0.61, "ωB97M-V_levels_eV": {"highest filled": -10.77, "lowest empty": 0.988}, "ωB97M-V_dipole_D": 2.73, "ωB97M-V_SMD_solvation_energy_kJ_per_mol": -27.4, "CCSD_T1_diagnostic": 0.0145, "B3LYP-D4_zero_point_energy_kJ_per_mol": 159.4, "symmetry_number": 1, "searched": {"relaxations by the learned potential": 132, "constitutions ranked by DFT": 1, "forms that DFT began to relax": 3}, "its_clusters_with_outer_waters": [{"hydrogen_bonds_given_to_the_outer_waters": 1, "hydrogen_bonds_taken_from_them": 2, "ωB97M-V_charge_on_them_e": 0.03, "ωB97M-V_chemical_potential_less_that_with_no_outer_waters_kJ_per_mol": 9.3}, {"hydrogen_bonds_given_to_the_outer_waters": 1, "hydrogen_bonds_taken_from_them": 3, "ωB97M-V_charge_on_them_e": -0.03, "ωB97M-V_chemical_potential_less_that_with_no_outer_waters_kJ_per_mol": 13.1}, {"hydrogen_bonds_given_to_the_outer_waters": 1, "hydrogen_bonds_taken_from_them": 2, "ωB97M-V_charge_on_them_e": 0.03, "ωB97M-V_chemical_potential_less_that_with_no_outer_waters_kJ_per_mol": 9.5}]}, {"species": "[TiO(C₂H₄O₂)(H₂O)₄]²⁺", "spin": "singlet", "coordination_number": 6, "shape": "distorted octahedral", "opposite_each_other": ["H₂O and H₂O", "H₂O and H₂O", "O and carboxyl O of C₂H₄O₂"], "bonds_to_the_centre": [{"donor": "carboxyl O of C₂H₄O₂", "B3LYP-D4_lengths_Å": [2.427], "ωB97M-V_bond_orders": [0.15]}, {"donor": "O", "B3LYP-D4_lengths_Å": [1.612], "ωB97M-V_bond_orders": [2.12]}, {"donor": "H₂O", "B3LYP-D4_lengths_Å": [2.051, 2.057, 2.062, 2.119], "ωB97M-V_bond_orders": [0.43, 0.42, 0.41, 0.34]}], "ωB97M-V_charges_e": {"Ti": 1.46, "C₂H₄O₂": 0.16, "H₂O, on average": 0.23, "O": -0.53}, "the_ligands'_movable_protons_are_on": {"carboxyl O": 1}, "most_positive_proton": {"on": "O", "ωB97M-V_charge_e": 0.46, "B3LYP-D4_bond_length_Å": 0.972}, "ωB97M-V_levels_eV": {"highest filled": -11.518, "lowest empty": -0.198}, "ωB97M-V_dipole_D": 8.17, "ωB97M-V_SMD_solvation_energy_kJ_per_mol": -889.6, "CCSD_T1_diagnostic": 0.0213, "B3LYP-D4_zero_point_energy_kJ_per_mol": 430.7, "symmetry_number": 4, "searched": {"relaxations by the learned potential": 528, "constitutions ranked by DFT": 70, "forms that DFT began to relax": 13}, "other_forms": [{"form": "[Ti(C₂H₄O₂)(OH)₂(H₂O)₃]²⁺", "spin": "singlet", "shape": "octahedral", "donors": {"carboxyl O of C₂H₄O₂": 1, "H₂O": 3, "OH": 2}, "the_ligands'_movable_protons_are_on": {"carboxyl O": 1}, "free_energy_above_it_with_no_outer_waters_kJ_per_mol": {"ωB97M-V": 10.9, "PBE0-D3(BJ)": 5.4, "r²SCAN-D4": -2.7, "LC-ωPBE-D3(BJ)": 16.2}}, {"form": "[TiO(C₂H₄O₂)(H₂O)₅]²⁺", "spin": "singlet", "shape": "pentagonal bipyramidal", "donors": {"carboxyl O of C₂H₄O₂": 1, "H₂O": 5, "O": 1}, "the_ligands'_movable_protons_are_on": {"carboxyl O": 1}, "free_energy_above_it_with_no_outer_waters_kJ_per_mol": {"ωB97M-V": 30.4, "PBE0-D3(BJ)": 34.5, "r²SCAN-D4": 24.9, "LC-ωPBE-D3(BJ)": 38.3}}], "B3LYP-D4_harmonic_wavenumbers_cm⁻¹": "55i 19 35 44 82 103 111 118 132 159 163 167 181 183 200 202 219 240 244 266 334 393 424 437 442 464 480 508 604 606 621 630 680 721 918 1001 1031 1048 1215 1300 1377 1403 1416 1558 1566 1572 1587 1737 3046 3127 3188 3553 3722 3723 3725 3729 3782 3800 3806 3806", "B3LYP-D4_atoms_Å": "Ti 0.000 0.000 0.000; O -1.082 -2.143 0.358; C -1.270 -2.876 1.323; C -1.939 -4.209 1.246; O -0.844 -2.459 2.516; H -2.783 -4.238 1.952; H -2.286 -4.399 0.224; H -1.222 -4.987 1.553; O -0.130 0.151 2.041; O -1.988 0.468 -0.246; O 1.756 -1.131 0.357; O 0.140 -0.789 -1.900; O 0.601 1.464 -0.305; H -1.047 -3.079 3.240; H 0.398 0.771 2.572; H -0.300 -0.664 2.561; H -2.682 -0.204 -0.360; H -2.280 1.285 -0.686; H 1.907 -1.462 1.260; H 1.940 -1.873 -0.245; H 0.256 -0.234 -2.689; H -0.316 -1.607 -2.164", "forms_compared_with_outer_waters": {"about": "Each is from its own search, and as DFT left it. Their free energies are by ωB97M-V and the learned potential's vibrations, and are unsure by about 10 kJ/mol. ", "forms": [{"form": "[TiO(C₂H₄O₂)(H₂O)₄]²⁺", "spin": "singlet", "shape": "octahedral", "donors": {"carboxyl O of C₂H₄O₂": 1, "H₂O": 4, "O": 1}, "the_ligands'_movable_protons_are_on": {"carboxyl O": 1}, "free_energy_kJ_per_mol": 0}, {"form": "[Ti(C₂H₄O₂)(OH)₂(H₂O)₃]²⁺", "spin": "singlet", "shape": "octahedral", "donors": {"carboxyl O of C₂H₄O₂": 1, "H₂O": 3, "OH": 2}, "the_ligands'_movable_protons_are_on": {"carboxyl O": 1}, "free_energy_kJ_per_mol": 15}, {"form": "[TiO(C₂H₄O₂)(H₂O)₅]²⁺", "spin": "singlet", "shape": "pentagonal bipyramidal", "donors": {"carboxyl O of C₂H₄O₂": 1, "H₂O": 5, "O": 1}, "the_ligands'_movable_protons_are_on": {"carboxyl O": 1}, "free_energy_kJ_per_mol": 28}]}, "its_clusters_with_outer_waters": [{"hydrogen_bonds_given_to_the_outer_waters": 8, "hydrogen_bonds_taken_from_them": 3, "ωB97M-V_charge_on_them_e": 0.69, "B3LYP-D4_bonds_to_the_centre_Å": {"carboxyl O of C₂H₄O₂": [2.536], "O": [1.64], "H₂O": [2.032, 2.038, 2.04, 2.071]}, "ωB97M-V_chemical_potential_less_that_with_no_outer_waters_kJ_per_mol": -51.9}], "the_first_cluster's_B3LYP-D4_atoms_Å": "Ti 0.000 0.000 0.000; O -1.885 -1.598 0.570; C -1.961 -2.399 1.509; C -2.972 -3.501 1.559; O -1.118 -2.283 2.507; H -3.539 -3.444 2.500; H -3.648 -3.438 0.699; H -2.444 -4.468 1.550; O 0.118 0.071 2.035; O -1.553 1.303 -0.137; O 1.080 -1.764 0.114; O -0.498 -0.645 -1.868; O 1.182 1.085 -0.341; H -1.161 -3.010 3.251; H 1.016 0.270 2.443; H -0.250 -0.731 2.476; H -2.471 0.918 -0.266; H -1.412 2.003 -0.853; H 1.589 -1.955 0.953; H 1.700 -1.945 -0.648; H -0.244 -0.025 -2.609; H -0.323 -1.583 -2.192; O 0.136 -2.990 -2.848; H 1.095 -2.881 -2.651; H -0.149 -3.751 -2.317; O 2.781 0.519 -2.554; H 3.664 0.914 -2.360; H 2.256 0.733 -1.751; O 3.541 1.878 0.826; H 2.685 1.698 0.367; H 3.519 2.825 1.038; O -0.976 -4.024 4.316; H -1.413 -3.771 5.144; H 0.004 -3.958 4.490; O 2.619 -2.137 -2.034; H 3.482 -2.571 -1.958; H 2.793 -1.197 -2.308; O 2.499 -2.232 2.336; H 2.660 -1.303 2.633; H 3.370 -2.574 2.080; O -1.104 2.954 -2.121; H -0.545 2.407 -2.721; H -0.558 3.720 -1.887; O 0.333 1.134 -3.670; H 0.170 1.014 -4.618; H 1.304 1.035 -3.537; O 2.560 0.434 2.939; H 3.028 0.999 2.273; H 2.727 0.828 3.810; O -3.867 0.038 -0.409; H -3.396 -0.790 -0.179; H -4.136 -0.069 -1.334; O 5.084 1.661 -1.528; H 4.659 1.731 -0.642; H 5.824 1.047 -1.405; O 1.678 -3.696 4.569; H 2.201 -4.513 4.569; H 1.979 -3.197 3.773"}], "run_times": ["a search by a learned potential (OrbMol-v2, with a cheap continuum), with single points by B3LYP-D4 in C-PCM water in PySCF, 4 runs (3 to 25 atoms): 18 to 596 s each on 8 vCPUs (AMD EPYC, Intel Xeon).", "relaxation of the likeliest forms by B3LYP-D4 in C-PCM water, in PySCF, 4 runs (17 to 25 atoms): 244 to 786 s each on 8 vCPUs (AMD EPYC).", "a search by a learned potential (OrbMol-v2, with a cheap continuum), with single points and forces by B3LYP-D4 in C-PCM water in PySCF, 3 runs (20 to 25 atoms): 174 to 799 s each on 8 vCPUs (AMD EPYC, Intel Xeon).", "relaxation of the likeliest forms by B3LYP-D4 in C-PCM water, in PySCF, 2 runs (3 to 8 atoms): 17 to 38 s each on 4 vCPUs (AMD EPYC).", "vibrations by B3LYP-D4 in C-PCM water, in PySCF, 2 runs (3 to 8 atoms): 5 to 56 s each on 4 vCPUs (AMD EPYC).", "def2-TZVPD single points in PySCF, in four functionals in SMD water, and in ωB97M-V also in C-PCM and a vacuum, 16 runs (3 to 25 atoms): 11 to 1,516 s each on 4 vCPUs (AMD EPYC).", "vibrations by B3LYP-D4 in C-PCM water, in PySCF, 7 runs (17 to 25 atoms): 204 to 1,048 s each on 16 vCPUs (AMD EPYC).", "a search for forms with more bound waters by a learned potential (OrbMol-v2, with a cheap continuum), with single points by B3LYP-D4 in C-PCM water in PySCF, 2 runs (20 to 25 atoms): 55 to 89 s each on 8 vCPUs (AMD EPYC).", "a search of outer waters by a learned potential (OrbMol-v2, with a cheap continuum), 12 runs (44 to 61 atoms): 580 to 2,147 s each on 32 vCPUs (AMD EPYC, Intel Xeon).", "relaxation with outer waters by B3LYP-D4 in C-PCM water, in PySCF, 21 runs (44 to 61 atoms): 288 to 2,412 s each on 16 vCPUs (AMD EPYC, Intel Xeon).", "a search of outer waters by a learned potential (OrbMol-v2, with a cheap continuum), with a closed-shell stand-in for the centre, 9 runs (53 to 61 atoms): 1,383 to 2,257 s each on 32 vCPUs (AMD EPYC).", "def2-TZVPD single points in PySCF, in three functionals in SMD water, 6 runs (53 to 56 atoms): 1,061 to 1,744 s each on 16 vCPUs (AMD EPYC, Intel Xeon).", "vibrations with outer waters by B3LYP-D4 in C-PCM water, in PySCF, 10 runs (44 to 58 atoms): 1,165 to 2,009 s each on 32 vCPUs (AMD EPYC, Intel Xeon).", "def2-TZVPD single points in PySCF, in three functionals in SMD water, 3 runs (44 atoms): 1,020 to 1,484 s each on 8 vCPUs (AMD EPYC, Intel Xeon).", "def2-TZVPD single points in PySCF, in three functionals in SMD water, 3 runs (58 to 61 atoms): 843 to 1,071 s each on 32 vCPUs (AMD EPYC, Intel Xeon)."]}